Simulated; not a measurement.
{"formula": "Y3O4Br", "space_group": "Cmcm", "property": "point defect", "of": {"defect": "Br on O's site", "site": ["O", "4c", 0, 0.5666, 0.25]}, "method": {"name": "r²SCAN supercell at one k-point, searched from several starting structures in PBEsol, corrected for its size, and set against HSE06's band edges", "program": "VASP 6.6.1, with our DFT code for the band edges and the permittivity, and pydefect 0.10.1 for the correction"}, "notes": ["A charge more negative than −1 would be unusual for this defect, and isn't counted. Its last electrons may be trapped on the host's atoms beside it. Whether a charge more negative than −1 is stable isn't known, since that turns on an energy that this method can't give.", "The remaining notes are on the crystal's structure and ground state.", "The gap in r²SCAN is typically 20 to 30% too narrow, by our tests."], "caution": "Some of these results are doubtful; see the notes after them.", "structure": {"cell": {"a": 4.064, "b": 11.721, "c": 11.616}, "sites": [["Y", "4c", 0, 0.3819, 0.25], ["Y", "8f", 0, 0.3141, 0.603], ["O", "4c", 0, 0.5666, 0.25], ["O", "4c", 0, 0.809, 0.25], ["O", "8f", 0, 0.27, 0.0896], ["Br", "4a", 0, 0, 0]], "relaxed_in": "r²SCAN", "starting_structure": "a calculated one from the Materials Project"}, "values": {"host_band_gap_eV": 5.77, "stable_charges": [1, 0, -1], "further_charges_may_be_stable": true, "transition_levels": [{"charges": "+1/0", "above_valence_band_eV": 4.82, "below_conduction_band_eV": 0.96}, {"charges": "0/-1", "above_valence_band_eV": 5.32, "below_conduction_band_eV": 0.46}], "formation_energy_with_fermi_level_at_valence_band_top_eV": {"+1": -2.94, "0": 1.88, "-1": 7.2}, "formation_energy_with_fermi_level_in_mid_gap_eV": -0.05, "growth_for_these_energies": {"favours_the_defect": "most", "chemical_potentials_from_elements_at_0_K_eV": {"Br": -3.24, "O": -6.45}, "in_equilibrium_with": ["elemental Y", "solid Y₂O₃ from the Materials Project", "solid YOBr from the Materials Project"]}, "opposite_growth": {"chemical_potentials_from_elements_at_0_K_eV": {"Br": -1.08, "O": -2.13}, "in_equilibrium_with": ["Br₂ gas at 1000 K and 1 bar", "solid Y₂O₃ from the Materials Project", "solid YOBr from the Materials Project"], "adds_to_formation_energy_eV": 2.16}, "unpaired_electrons": {"+1": 0, "0": 1, "-1": 0}, "capture_of_a_carrier": {"charge_before": 0, "captures": "hole", "zero_phonon_line_eV": 4.82, "relaxation_energy_eV": 1.28, "mean_phonon_energy_meV": 33, "huang_rhys_factor": 38.7, "classical_barrier_to_nonradiative_capture_eV": 2.44, "emission_peak_if_radiative_eV": 3.54, "emission_width_at_300_K_eV": 0.65}}, "ground_state": {"method": "r²SCAN", "program": "our DFT code", "energy_above_hull_meV_per_atom": 0, "magnetic_order": "none"}, "notes_on_the_results": {"notes": ["Charges from +1 to −3 were calculated, in a supercell of 80 atoms whose images lie 11.6 Å apart. There, at one mean-value k-point, away from Γ, VASP relaxed 26 defect structures with PBEsol, and then, with r²SCAN, the best at each charge that the defect held. A relaxation stops, often at its first step in the second functional, once it is predicted to gain under 4 meV more in the first or 8 meV in the second, and that gain is counted. One that runs out of steps may have up to 50 meV left. The size correction (after Kumagai and Oba) uses a static permittivity of 9.4 to 15.0 by axis. Of three sites it is on the one that is lowest at a charge of +1, by 1.43 and 1.76 eV in PBEsol. Its other charges were started only there, and on another site its levels may differ.", "Aligned by the mean electrostatic potential, HSE06's valence-band top lies 0.73 eV below r²SCAN's, and its conduction-band bottom 0.09 eV above r²SCAN's, whose gap is 4.95 eV with the supercell's settings. Unless it is said below, a deep level stays put while those edges move, so its depth changes by that edge's shift.", "At a charge of +1, it has 3 Y at 2.70 to 2.79 Å and 5 O at 3.02 to 3.28 Å, where O had 3 Y at 2.17 to 2.21 Å and 1 O at 2.84 Å, and lies 1.2 Å off the site. At a charge of 0, with one unpaired electron and 69% of the atoms' spin on three Y, it has 6 Y at 2.79 to 3.34 Å, 5 O at 2.90 to 3.28 Å and 2 Br at 3.37 Å, where O had 3 Y at 2.17 to 2.21 Å and 1 O at 2.84 Å, and lies 1.6 Å off the site. At a charge of −1, it has 5 O at 2.86 to 3.33 Å, 6 Y at 2.87 to 3.19 Å and 2 Br at 3.37 Å, where O had 3 Y at 2.17 to 2.21 Å and 1 O at 2.84 Å, and lies 1.8 Å off the site. At a charge of −2, with one unpaired electron and 60% of the atoms' spin on three Y, it has 5 O at 2.84 to 3.28 Å, 6 Y at 2.89 to 3.17 Å and 2 Br at 3.42 Å, where O had 3 Y at 2.17 to 2.21 Å and 1 O at 2.84 Å, and lies 1.8 Å off the site.", "At a charge of 0 the defect can capture a hole from the valence-band top, which frees 4.82 eV. The atoms then move, by 7.1 amu^½ Å in mass-weighted distance, and give 1.28 eV to phonons, so the emission peaks at 3.54 eV. Of that relaxation, 0.36 eV is the correction for the cell's size, mostly for the ions' polarisation beyond it. The motion and its forces are only those within the cell. By the forces that set off that motion, the phonons' mean energy is 33 meV, and so the Huang–Rhys factor is 39. That makes the band 0.49 eV wide at half its height in the cold, and 0.65 eV at 300 K. The two states' parabolas cross 2.4 eV up, which is the classical barrier to capture without light. Any error in HSE06's gap passes into these energies. Stiff modes rule the phonons' mean energy, so the Huang–Rhys factor is a lower bound. The hole is taken from its band's edge, though by this method it first traps itself in this crystal, by 0.57 eV, which would lower the zero-phonon line by as much. In our tests in GaN, this method's emission peaks were 0.15 to 0.9 eV too low.", "These numbers aren't settled, and are only for information. With the Fermi level at the valence-band top, the formation energy came out at 12.90 eV at a charge of −2 and 19.02 eV at −3. Counted from the valence-band top, the runs put the level (−1/−2) at 5.70 eV.", "Br₂ and O₂ are taken as no richer than at 1000 K and 1 bar, and all else is at 0 K. With the Fermi level less than 2.94 eV above the valence-band top its energy is below zero, so it would form until it had pushed the Fermi level back.", "Only the nearest neighbours are listed, so longer bonds may be left out. HSE06 often makes so wide a gap too narrow, by a few tenths of an eV or, in the widest, by over 2 eV, so levels may lie further from one edge or both than is given, and one just inside the true gap may be missed. The edges' error also passes into the formation energies of charged states, and of those with a shallow or localised carrier."], "on_the_method": {"known_error": "This sort of defect wasn't checked systematically, but donors' levels deeper than 0.1 eV were 0.4 eV from measured ones on average, and anion vacancies' 0.6 eV; formation energies were 0.5 eV off for Schottky and Frenkel pairs, nearly all in halides, and a like calculation of neutral oxygen vacancies was 0.8 eV off."}}, "run_times": {"this_property": ["Our DFT code, r²SCAN single point (16 atoms, 40 k-points): 7 s on 4 vCPUs (Intel Xeon 6975P-C).", "Our DFT code, HSE06 single point with band energies (16 atoms, 24 k-points, bands at 1 k-point): 62 s on 16 vCPUs (AMD EPYC).", "Our DFT code, r²SCAN single point with band energies (16 atoms, 96 k-points, bands at 4 k-points): 12 s on 4 vCPUs (AMD EPYC).", "Our DFT code, r²SCAN DFPT Γ-point phonons, permittivity and Born charges with their ground state (16 atoms, 40 k-points, further k-points of its own for the field's response): 46 s on 16 vCPUs (AMD EPYC).", "pydefect, finite-size charge corrections, 29 runs: 2 to 3 s each on 4 vCPUs (AMD EPYC), summing to 82 s.", "Its runs, timed or not, include those on the perfect crystal, and any on an element, but not those behind its hull of competing phases."]}}